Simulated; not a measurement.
{"material": "amorphous Be₀.₈Y₀.₂O₁.₁ on GaAs", "family": "amorphous insulators on silicon, germanium and other cubic channels", "design": {"channel": "GaAs", "host": "Be", "guest": "Y", "share": 0.2, "nitrogen": 0}, "what": "one periodic stack of amorphous Be₀.₈Y₀.₂O₁.₁ and GaAs(001), with two interfaces", "formula": "Be64Ga48Y16As40O100", "method": "A stack is periodic, with two abrupt interfaces on GaAs(001), and has no native oxide, interlayer, hydrogen or fixed charge. Both of the channel's faces end in Ga. The insulator has just enough extra anions to take the electrons of the faces' cut bonds. The insulator was melted and quenched between the faces by the learned potential PET-MAD, with every mass set to 25 u, under restraints that keep the channel whole, its back bonds free of anions, the anions apart and the film unpolarised. Then r²SCAN relaxed it for up to about eight steps at one k-point, with the channel's inner planes held, and lined up the two sides by the potentials at their atoms. The insulator's edges are medians over 6 cells of the glass alone, which PET-MAD quenched and r²SCAN relaxed. They are from PBE0 with 1/ε∞ of exact exchange, in one snapshot of PET-MAD's zero-point and 300 K vibrations. The channel's edges are HSE06's at r²SCAN's lattice, with the valence edge raised as spin–orbit coupling raises r²SCAN's. The code is our DFT code, but for the channel's lattice and spin–orbit shift and the glass's ε∞, which are VASP's.", "check_against_measurements": {"summary": "This method failed its check, against internal photoemission from one group on 12 channels and photoemission from seven groups on silicon. Between channels, a change in the insulator's conduction edge over the channel's valence edge was 0.68 eV off (root mean square), where 0.5 was allowed and predicting no change gives 0.70. A change of insulator was 0.69 eV off for electrons, against 0.64, and 0.87 for holes, against 0.92. Without silica, both were about twice as far off as predicting no change. Against internal photoemission, the conduction edges of insulators other than silica lay 0.5 eV too low on silicon, on average, and 0.5 eV too high on germanium. Barriers for holes were 0.7 eV too high on average, and Al₂O₃'s and HfO₂'s on silicon 0.9 to 2.3 eV too high. Nine of the alloy channels weren't compared, SiGe among them. The channel's gap, which the barrier for electrons subtracts, is unchecked, as are the density, the permittivity and the bonds.", "properties": {}}, "caveats": ["The potential feels no long-range field, and it sets where the ions near the interface end up, and so the interface's dipole. Melting eight pairs again in r²SCAN moved their mean barriers by up to 0.7 eV, and the standard errors leave that out.", "A stack has a gap if r²SCAN gives it over 0.3 eV at its one k-point. The others are averaged in, and the mean is unsound if they are the majority.", "By our own rule, a cell is partly crystallised if its cations' strongest Bragg peak is over half a perfect crystal's. Glassy ones have 0.15 to 0.4 of it, and some lie between.", "The hybrid's gaps of these glasses can miss those of real films by about 2 eV either way. Silica's is 9.9 eV against a measured 8.9 (Afanas'ev and Stesmans, 2000)."], "this_stack": {"electron_barrier_ev": 2.47, "hole_barrier_ev": 3.524, "r2scan_gap_at_one_k_point_ev": 1.866}, "mean_of_all_stacks": {"electron_barrier_ev": 2.821, "hole_barrier_ev": 3.172, "percent_with_a_gap": 100.0}, "partly_crystallised": false, "strongest_bragg_peak_of_the_cations": 0.097, "mean_atom_of_the_channel_faces": {"bonds_to_insulator_anions": 2.062, "bonds_to_insulator_cations": 0.062, "bonds_along_the_face": 0.0, "share_with_under_four_bonds": 0.0}, "largest_force_left_ev_angstrom": 0.062, "quench_ps": 15.0, "structure_from_learned_potential": {"lattice_angstrom": [[11.336, 0.0, 0.0], [0.0, 11.336, 0.0], [0.0, 0.0, 30.881]], "sites_fractional": [["Ga", 0.0184, 0.0238, 0.455], ["Ga", 0.2431, 0.2323, 0.4508], ["Ga", 0.0332, 0.5326, 0.4586], ["Ga", 0.243, 0.7584, 0.4646], ["Ga", 0.5394, 0.0119, 0.4573], ["Ga", 0.726, 0.2417, 0.4549], ["Ga", 0.5424, 0.5165, 0.4789], ["Ga", 0.7472, 0.7442, 0.459], ["As", 0.1304, 0.3823, 0.4127], ["As", 0.3818, 0.1101, 0.4116], ["As", 0.1261, 0.8778, 0.4129], ["As", 0.386, 0.6318, 0.4211], ["As", 0.6177, 0.3893, 0.4161], ["As", 0.8698, 0.1273, 0.412], ["As", 0.6347, 0.8729, 0.4101], ["As", 0.8836, 0.631, 0.4139], ["Ga", 0.0005, 0.2557, 0.3675], ["Ga", 0.2501, 0.9957, 0.366], ["Ga", 0.0028, 0.755, 0.3667], ["Ga", 0.2613, 0.5117, 0.3698], ["Ga", 0.4986, 0.2516, 0.3681], ["Ga", 0.7547, 0.0011, 0.3649], ["Ga", 0.4938, 0.7486, 0.3685], ["Ga", 0.7529, 0.5037, 0.3685], ["As", 0.125, 0.125, 0.3212], ["As", 0.375, 0.375, 0.3212], ["As", 0.125, 0.625, 0.3212], ["As", 0.375, 0.875, 0.3212], ["As", 0.625, 0.125, 0.3212], ["As", 0.875, 0.375, 0.3212], ["As", 0.625, 0.625, 0.3212], ["As", 0.875, 0.875, 0.3212], ["Ga", 0.0, 0.0, 0.2753], ["Ga", 0.25, 0.25, 0.2753], ["Ga", 0.0, 0.5, 0.2753], ["Ga", 0.25, 0.75, 0.2753], ["Ga", 0.5, 0.0, 0.2753], ["Ga", 0.75, 0.25, 0.2753], ["Ga", 0.5, 0.5, 0.2753], ["Ga", 0.75, 0.75, 0.2753], ["As", 0.125, 0.375, 0.2294], ["As", 0.375, 0.125, 0.2294], ["As", 0.125, 0.875, 0.2294], ["As", 0.375, 0.625, 0.2294], ["As", 0.625, 0.375, 0.2294], ["As", 0.875, 0.125, 0.2294], ["As", 0.625, 0.875, 0.2294], ["As", 0.875, 0.625, 0.2294], ["Ga", 0.0, 0.25, 0.1836], ["Ga", 0.25, 0.0, 0.1836], ["Ga", 0.0, 0.75, 0.1836], ["Ga", 0.25, 0.5, 0.1836], ["Ga", 0.5, 0.25, 0.1836], ["Ga", 0.75, 0.0, 0.1836], ["Ga", 0.5, 0.75, 0.1836], ["Ga", 0.75, 0.5, 0.1836], ["As", 0.125, 0.125, 0.1377], ["As", 0.375, 0.375, 0.1377], ["As", 0.125, 0.625, 0.1377], ["As", 0.375, 0.875, 0.1377], ["As", 0.625, 0.125, 0.1377], ["As", 0.875, 0.375, 0.1377], ["As", 0.625, 0.625, 0.1377], ["As", 0.875, 0.875, 0.1377], ["Ga", 0.0061, 0.9926, 0.0909], ["Ga", 0.2506, 0.251, 0.0938], ["Ga", 0.003, 0.4972, 0.0902], ["Ga", 0.2575, 0.7487, 0.0912], ["Ga", 0.5008, 0.0026, 0.0915], ["Ga", 0.7497, 0.2514, 0.0895], ["Ga", 0.5056, 0.4996, 0.0901], ["Ga", 0.7609, 0.7454, 0.0918], ["As", 0.1374, 0.3751, 0.0452], ["As", 0.3822, 0.144, 0.0469], ["As", 0.1407, 0.8709, 0.0428], ["As", 0.3955, 0.6375, 0.0442], ["As", 0.6335, 0.3873, 0.0393], ["As", 0.8857, 0.1257, 0.0477], ["As", 0.6376, 0.8772, 0.0499], ["As", 0.8986, 0.6334, 0.0418], ["Ga", 0.0343, 0.2248, 0.0025], ["Ga", 0.2516, 0.0268, 0.0034], ["Ga", 0.0608, 0.7176, 0.9909], ["Ga", 0.2669, 0.5097, 0.0031], ["Ga", 0.4695, 0.2983, 0.9969], ["Ga", 0.7667, 0.9924, 0.0042], ["Ga", 0.5533, 0.7421, 0.9987], ["Ga", 0.7564, 0.5369, 0.9954], ["Be", 0.2376, 0.0459, 0.8496], ["Be", 0.5095, 0.7651, 0.5971], ["O", 0.3575, 0.7838, 0.816], ["O", 0.2412, 0.2074, 0.5654], ["O", 0.1059, 0.9049, 0.6695], ["O", 0.0546, 0.0546, 0.6065], ["O", 0.8704, 0.8488, 0.6717], ["O", 0.1306, 0.5202, 0.8591], ["O", 0.6684, 0.0867, 0.972], ["O", 0.6275, 0.0079, 0.6221], ["Be", 0.978, 0.8043, 0.8402], ["O", 0.6176, 0.9992, 0.8156], ["O", 0.3448, 0.2428, 0.7587], ["Be", 0.1255, 0.9477, 0.6227], ["Be", 0.6002, 0.3486, 0.5632], ["Be", 0.4203, 0.9224, 0.531], ["O", 0.6622, 0.5739, 0.7456], ["O", 0.4874, 0.2614, 0.5504], ["Be", 0.5214, 0.9535, 0.6496], ["Be", 0.6953, 0.6024, 0.6964], ["O", 0.113, 0.0932, 0.9816], ["Y", 0.1481, 0.0475, 0.5423], ["Be", 0.1272, 0.6908, 0.7383], ["Be", 0.3191, 0.4214, 0.5129], ["O", 0.1631, 0.5967, 0.9694], ["Be", 0.127, 0.4565, 0.5744], ["Be", 0.1632, 0.5988, 0.5346], ["O", 0.5574, 0.3585, 0.8167], ["Be", 0.916, 0.3482, 0.5182], ["Be", 0.0022, 0.8206, 0.6837], ["Y", 0.9237, 0.5338, 0.886], ["O", 0.5387, 0.8093, 0.8643], ["O", 0.7006, 0.0034, 0.898], ["Be", 0.0854, 0.5982, 0.8149], ["Be", 0.1045, 0.4457, 0.7375], ["Be", 0.43, 0.4902, 0.9288], ["O", 0.2856, 0.2441, 0.6483], ["Y", 0.3637, 0.8867, 0.7113], ["Y", 0.774, 0.626, 0.8038], ["O", 0.8213, 0.5796, 0.6728], ["O", 0.3771, 0.4678, 0.6513], ["O", 0.8006, 0.3955, 0.7842], ["Be", 0.5088, 0.4586, 0.8459], ["Be", 0.2722, 0.3787, 0.665], ["Be", 0.7332, 0.1148, 0.9293], ["O", 0.8938, 0.8537, 0.5795], ["Y", 0.8746, 0.0099, 0.6197], ["Be", 0.2884, 0.9496, 0.9101], ["Be", 0.5962, 0.8699, 0.8221], ["O", 0.5528, 0.9324, 0.512], ["O", 0.8121, 0.5875, 0.5596], ["O", 0.8191, 0.2629, 0.502], ["Be", 0.479, 0.2519, 0.4995], ["Be", 0.912, 0.0643, 0.7394], ["Be", 0.5188, 0.28, 0.9042], ["Be", 0.0649, 0.0081, 0.7939], ["O", 0.0523, 0.571, 0.5696], ["Be", 0.4544, 0.5001, 0.6907], ["O", 0.6582, 0.6328, 0.4907], ["O", 0.0284, 0.9929, 0.742], ["O", 0.4816, 0.2214, 0.946], ["O", 0.8005, 0.082, 0.5599], ["Be", 0.9414, 0.5975, 0.6998], ["Be", 0.2079, 0.2651, 0.6073], ["O", 0.8688, 0.7418, 0.8649], ["O", 0.5762, 0.1831, 0.8733], ["O", 0.7453, 0.3478, 0.6915], ["O", 0.3968, 0.0509, 0.556], ["Be", 0.7576, 0.296, 0.6369], ["Be", 0.3971, 0.8645, 0.857], ["O", 0.1043, 0.7431, 0.8293], ["O", 0.0573, 0.7734, 0.9343], ["Be", 0.9295, 0.4441, 0.7746], ["O", 0.632, 0.4416, 0.5291], ["O", 0.7739, 0.8433, 0.506], ["O", 0.4743, 0.6256, 0.5895], ["Be", 0.4677, 0.5517, 0.6287], ["O", 0.9875, 0.9653, 0.5097], ["Be", 0.5416, 0.0721, 0.7383], ["O", 0.944, 0.4722, 0.504], ["O", 0.7734, 0.143, 0.664], ["Be", 0.3841, 0.6068, 0.5529], ["O", 0.2668, 0.6738, 0.5536], ["Be", 0.9368, 0.5519, 0.5464], ["O", 0.2053, 0.4549, 0.5343], ["Be", 0.2177, 0.8326, 0.802], ["O", 0.778, 0.2434, 0.9192], ["O", 0.3355, 0.9903, 0.9553], ["Be", 0.8555, 0.1934, 0.5437], ["Be", 0.7937, 0.8081, 0.7129], ["O", 0.3294, 0.8176, 0.8999], ["Be", 0.6751, 0.0721, 0.8551], ["O", 0.3986, 0.6196, 0.9219], ["O", 0.9528, 0.5558, 0.8071], ["O", 0.1358, 0.1304, 0.4763], ["O", 0.607, 0.7561, 0.7943], ["Y", 0.7389, 0.3245, 0.8495], ["Be", 0.5992, 0.7052, 0.7472], ["O", 0.6734, 0.7476, 0.7002], ["O", 0.9166, 0.197, 0.7294], ["Y", 0.6111, 0.1032, 0.5635], ["O", 0.6759, 0.6612, 0.9699], ["Y", 0.1167, 0.3086, 0.8412], ["Be", 0.3701, 0.1841, 0.5601], ["O", 0.2629, 0.1878, 0.8433], ["O", 0.9651, 0.4739, 0.7183], ["O", 0.5314, 0.8252, 0.9472], ["Be", 0.9252, 0.226, 0.9047], ["O", 0.4112, 0.5212, 0.5141], ["O", 0.4153, 0.8458, 0.5738], ["Be", 0.991, 0.2339, 0.7684], ["O", 0.433, 0.4538, 0.7361], ["Be", 0.6537, 0.8417, 0.5323], ["Be", 0.353, 0.9579, 0.5971], ["Be", 0.7121, 0.0798, 0.7854], ["Be", 0.6606, 0.0681, 0.6654], ["O", 0.2398, 0.067, 0.7064], ["O", 0.6404, 0.7863, 0.577], ["O", 0.2931, 0.8715, 0.5074], ["Be", 0.9159, 0.0836, 0.8388], ["O", 0.2249, 0.7837, 0.7479], ["O", 0.4934, 0.4121, 0.894], ["O", 0.7822, 0.1336, 0.8283], ["O", 0.6698, 0.2833, 0.598], ["O", 0.1944, 0.9708, 0.8062], ["Be", 0.7088, 0.5549, 0.5303], ["O", 0.0509, 0.3558, 0.776], ["Be", 0.815, 0.2297, 0.7], ["O", 0.4177, 0.0325, 0.7568], ["O", 0.9551, 0.2778, 0.5594], ["Be", 0.5418, 0.7227, 0.6817], ["O", 0.4693, 0.5785, 0.8266], ["O", 0.8454, 0.9042, 0.9618], ["Be", 0.1216, 0.995, 0.7073], ["Y", 0.0255, 0.9753, 0.9324], ["Y", 0.7947, 0.718, 0.6108], ["O", 0.75, 0.5178, 0.862], ["O", 0.1723, 0.9922, 0.8908], ["O", 0.3808, 0.4258, 0.9715], ["Be", 0.3273, 0.36, 0.7374], ["O", 0.9498, 0.932, 0.8197], ["O", 0.9419, 0.338, 0.8716], ["Y", 0.4479, 0.1616, 0.818], ["Y", 0.5098, 0.0339, 0.9299], ["Be", 0.441, 0.7501, 0.9185], ["Y", 0.629, 0.3748, 0.7515], ["O", 0.153, 0.5732, 0.7653], ["Be", 0.8677, 0.9, 0.779], ["Y", 0.3477, 0.6212, 0.7725], ["O", 0.5579, 0.5769, 0.6687], ["O", 0.9697, 0.2754, 0.952], ["O", 0.493, 0.8144, 0.6499], ["Y", 0.7315, 0.8104, 0.9163], ["O", 0.6179, 0.1682, 0.7596], ["O", 0.0314, 0.6983, 0.7028], ["O", 0.3583, 0.3059, 0.4863], ["O", 0.8015, 0.0044, 0.7564], ["Y", 0.206, 0.6693, 0.9009], ["O", 0.4653, 0.7198, 0.727], ["O", 0.3887, 0.0034, 0.8651], ["O", 0.2173, 0.4004, 0.7109], ["O", 0.585, 0.165, 0.4822], ["O", 0.2177, 0.9085, 0.589], ["Be", 0.8857, 0.8931, 0.5312], ["Be", 0.3041, 0.1165, 0.6631], ["Be", 0.8601, 0.4329, 0.6787], ["O", 0.9474, 0.0999, 0.8883], ["Be", 0.5001, 0.7113, 0.8294], ["Be", 0.314, 0.1193, 0.7449], ["O", 0.3798, 0.0106, 0.6441], ["O", 0.8422, 0.7789, 0.7591], ["O", 0.8365, 0.4688, 0.9499], ["O", 0.8872, 0.3536, 0.6365], ["Be", 0.2832, 0.8065, 0.5581], ["O", 0.5682, 0.0116, 0.6958], ["Be", 0.9856, 0.3291, 0.6052], ["O", 0.1299, 0.645, 0.4856], ["O", 0.0168, 0.1456, 0.8062], ["O", 0.1185, 0.3664, 0.6117], ["Be", 0.8479, 0.3359, 0.9478]]}, "structure_after_r2scan": {"lattice_angstrom": [[11.336, 0.0, 0.0], [0.0, 11.336, 0.0], [0.0, 0.0, 30.881]], "sites_fractional": [["Ga", 0.0069, 0.0166, 0.4554], ["Ga", 0.2339, 0.2237, 0.4507], ["Ga", 0.0209, 0.5241, 0.457], ["Ga", 0.2301, 0.751, 0.4653], ["Ga", 0.5296, 0.0085, 0.4583], ["Ga", 0.7173, 0.2356, 0.4567], ["Ga", 0.5255, 0.5157, 0.4747], ["Ga", 0.7365, 0.7388, 0.4597], ["As", 0.1252, 0.3773, 0.4127], ["As", 0.3761, 0.106, 0.4115], ["As", 0.1189, 0.8733, 0.4131], ["As", 0.3792, 0.6313, 0.421], ["As", 0.6138, 0.3839, 0.4161], ["As", 0.8628, 0.1248, 0.4128], ["As", 0.629, 0.8714, 0.411], ["As", 0.8754, 0.6292, 0.4137], ["Ga", 0.9963, 0.2511, 0.3677], ["Ga", 0.245, 0.9908, 0.366], ["Ga", 0.9984, 0.7509, 0.3665], ["Ga", 0.2577, 0.5072, 0.3698], ["Ga", 0.4966, 0.2483, 0.3684], ["Ga", 0.7508, 0.9978, 0.3652], ["Ga", 0.4917, 0.747, 0.3683], ["Ga", 0.7491, 0.4999, 0.3685], ["As", 0.125, 0.125, 0.3212], ["As", 0.375, 0.375, 0.3212], ["As", 0.125, 0.625, 0.3212], ["As", 0.375, 0.875, 0.3212], ["As", 0.625, 0.125, 0.3212], ["As", 0.875, 0.375, 0.3212], ["As", 0.625, 0.625, 0.3212], ["As", 0.875, 0.875, 0.3212], ["Ga", 0.0, 0.0, 0.2753], ["Ga", 0.25, 0.25, 0.2753], ["Ga", 0.0, 0.5, 0.2753], ["Ga", 0.25, 0.75, 0.2753], ["Ga", 0.5, 0.0, 0.2753], ["Ga", 0.75, 0.25, 0.2753], ["Ga", 0.5, 0.5, 0.2753], ["Ga", 0.75, 0.75, 0.2753], ["As", 0.125, 0.375, 0.2294], ["As", 0.375, 0.125, 0.2294], ["As", 0.125, 0.875, 0.2294], ["As", 0.375, 0.625, 0.2294], ["As", 0.625, 0.375, 0.2294], ["As", 0.875, 0.125, 0.2294], ["As", 0.625, 0.875, 0.2294], ["As", 0.875, 0.625, 0.2294], ["Ga", 0.0, 0.25, 0.1836], ["Ga", 0.25, 0.0, 0.1836], ["Ga", 0.0, 0.75, 0.1836], ["Ga", 0.25, 0.5, 0.1836], ["Ga", 0.5, 0.25, 0.1836], ["Ga", 0.75, 0.0, 0.1836], ["Ga", 0.5, 0.75, 0.1836], ["Ga", 0.75, 0.5, 0.1836], ["As", 0.125, 0.125, 0.1377], ["As", 0.375, 0.375, 0.1377], ["As", 0.125, 0.625, 0.1377], ["As", 0.375, 0.875, 0.1377], ["As", 0.625, 0.125, 0.1377], ["As", 0.875, 0.375, 0.1377], ["As", 0.625, 0.625, 0.1377], ["As", 0.875, 0.875, 0.1377], ["Ga", 0.003, 0.9929, 0.0911], ["Ga", 0.248, 0.2513, 0.0934], ["Ga", 0.0013, 0.4966, 0.0902], ["Ga", 0.2545, 0.7497, 0.0914], ["Ga", 0.4984, 0.0025, 0.0918], ["Ga", 0.7467, 0.2522, 0.0898], ["Ga", 0.5037, 0.4986, 0.0904], ["Ga", 0.7588, 0.745, 0.0918], ["As", 0.1267, 0.3683, 0.0444], ["As", 0.3731, 0.1353, 0.0466], ["As", 0.1295, 0.865, 0.0432], ["As", 0.3864, 0.6318, 0.045], ["As", 0.6237, 0.3797, 0.0391], ["As", 0.8737, 0.1193, 0.048], ["As", 0.6258, 0.869, 0.0505], ["As", 0.8889, 0.6268, 0.0419], ["Ga", 0.0172, 0.2187, 0.0019], ["Ga", 0.2354, 0.0208, 0.0035], ["Ga", 0.0468, 0.7092, 0.992], ["Ga", 0.2577, 0.5028, 0.0044], ["Ga", 0.4566, 0.288, 0.9973], ["Ga", 0.7498, 0.9867, 0.0051], ["Ga", 0.5369, 0.7338, 0.9989], ["Ga", 0.7429, 0.5285, 0.9964], ["Be", 0.2065, 0.0277, 0.8479], ["Be", 0.4876, 0.7529, 0.597], ["O", 0.3198, 0.7606, 0.8172], ["O", 0.2239, 0.2032, 0.5638], ["O", 0.0637, 0.8927, 0.6666], ["O", 0.0458, 0.0498, 0.6058], ["O", 0.836, 0.8274, 0.6718], ["O", 0.0988, 0.5072, 0.8594], ["O", 0.6455, 0.0734, 0.9726], ["O", 0.5919, 0.9979, 0.6224], ["Be", 0.9469, 0.7878, 0.8396], ["O", 0.5858, 0.9783, 0.8169], ["O", 0.3085, 0.2239, 0.757], ["Be", 0.1054, 0.9349, 0.6212], ["Be", 0.5819, 0.3437, 0.562], ["Be", 0.4049, 0.9167, 0.5312], ["O", 0.6267, 0.5538, 0.7458], ["O", 0.4719, 0.2521, 0.5513], ["Be", 0.4896, 0.938, 0.6498], ["Be", 0.6611, 0.5859, 0.6969], ["O", 0.0981, 0.0887, 0.9814], ["Y", 0.1403, 0.0365, 0.541], ["Be", 0.0947, 0.6736, 0.7384], ["Be", 0.3074, 0.413, 0.5119], ["O", 0.1515, 0.5898, 0.9716], ["Be", 0.1179, 0.449, 0.5752], ["Be", 0.1488, 0.5881, 0.533], ["O", 0.5244, 0.3392, 0.8152], ["Be", 0.9058, 0.3402, 0.5185], ["Be", 0.9681, 0.8027, 0.683], ["Y", 0.8942, 0.5182, 0.8848], ["O", 0.4999, 0.7864, 0.865], ["O", 0.6739, 0.9888, 0.8986], ["Be", 0.053, 0.5828, 0.8146], ["Be", 0.0707, 0.4287, 0.7379], ["Be", 0.413, 0.478, 0.9286], ["O", 0.2564, 0.2262, 0.6493], ["Y", 0.3346, 0.869, 0.7112], ["Y", 0.7395, 0.607, 0.8037], ["O", 0.7881, 0.564, 0.6748], ["O", 0.3371, 0.4583, 0.6491], ["O", 0.7665, 0.3787, 0.7839], ["Be", 0.4765, 0.439, 0.8448], ["Be", 0.2228, 0.3689, 0.6607], ["Be", 0.7087, 0.1006, 0.9296], ["O", 0.8793, 0.8429, 0.5808], ["Y", 0.868, 0.9964, 0.6228], ["Be", 0.2623, 0.9376, 0.909], ["Be", 0.5613, 0.849, 0.8236], ["O", 0.5383, 0.9267, 0.5132], ["O", 0.7969, 0.5762, 0.5583], ["O", 0.8107, 0.2511, 0.5042], ["Be", 0.4691, 0.2465, 0.5001], ["Be", 0.8738, 0.0469, 0.7376], ["Be", 0.4901, 0.2629, 0.9041], ["Be", 0.0306, 0.9909, 0.793], ["O", 0.0384, 0.5592, 0.5683], ["Be", 0.4168, 0.4809, 0.6885], ["O", 0.6449, 0.6258, 0.4895], ["O", 0.992, 0.9763, 0.7408], ["O", 0.4578, 0.2074, 0.9468], ["O", 0.7883, 0.0817, 0.5666], ["Be", 0.9068, 0.5842, 0.7019], ["Be", 0.1873, 0.2481, 0.6071], ["O", 0.8407, 0.7242, 0.8657], ["O", 0.5449, 0.1648, 0.8731], ["O", 0.7179, 0.3254, 0.6887], ["O", 0.3743, 0.0424, 0.5565], ["Be", 0.7358, 0.3133, 0.635], ["Be", 0.3611, 0.8446, 0.8571], ["O", 0.0702, 0.7277, 0.8263], ["O", 0.0367, 0.7621, 0.9353], ["Be", 0.8966, 0.4264, 0.7755], ["O", 0.6155, 0.4319, 0.5269], ["O", 0.7597, 0.8349, 0.5082], ["O", 0.451, 0.6136, 0.589], ["Be", 0.4334, 0.5393, 0.6278], ["O", 0.9751, 0.9556, 0.5102], ["Be", 0.5101, 0.0506, 0.7383], ["O", 0.9305, 0.4634, 0.5023], ["O", 0.7561, 0.0984, 0.6704], ["Be", 0.3673, 0.5978, 0.5505], ["O", 0.2511, 0.6666, 0.5505], ["Be", 0.9224, 0.5418, 0.5448], ["O", 0.1961, 0.4464, 0.5355], ["Be", 0.1808, 0.813, 0.8016], ["O", 0.7498, 0.2305, 0.9197], ["O", 0.3106, 0.981, 0.954], ["Be", 0.8439, 0.1908, 0.5481], ["Be", 0.759, 0.7895, 0.7131], ["O", 0.301, 0.8034, 0.9019], ["Be", 0.6448, 0.0538, 0.8555], ["O", 0.3796, 0.6061, 0.9206], ["O", 0.9199, 0.5384, 0.8075], ["O", 0.1252, 0.1227, 0.4762], ["O", 0.5703, 0.7363, 0.795], ["Y", 0.7071, 0.3074, 0.8494], ["Be", 0.5639, 0.6864, 0.7476], ["O", 0.6383, 0.7292, 0.7018], ["O", 0.8826, 0.1819, 0.7311], ["Y", 0.5985, 0.097, 0.5651], ["O", 0.6627, 0.6542, 0.9717], ["Y", 0.0867, 0.2917, 0.8414], ["Be", 0.3529, 0.1771, 0.5594], ["O", 0.2321, 0.1698, 0.8422], ["O", 0.9307, 0.4595, 0.7201], ["O", 0.5117, 0.8134, 0.9468], ["Be", 0.895, 0.2107, 0.9048], ["O", 0.397, 0.5149, 0.5116], ["O", 0.3977, 0.8373, 0.5732], ["Be", 0.959, 0.2159, 0.7694], ["O", 0.3973, 0.4321, 0.7336], ["Be", 0.6368, 0.8328, 0.5328], ["Be", 0.3316, 0.9463, 0.5969], ["Be", 0.6796, 0.0598, 0.7859], ["Be", 0.6378, 0.0364, 0.6674], ["O", 0.2062, 0.045, 0.7061], ["O", 0.6203, 0.7739, 0.5773], ["O", 0.2769, 0.8677, 0.5073], ["Be", 0.8845, 0.0662, 0.8393], ["O", 0.1935, 0.7658, 0.7464], ["O", 0.4683, 0.3948, 0.8933], ["O", 0.7504, 0.1157, 0.8284], ["O", 0.6531, 0.2838, 0.5979], ["O", 0.1606, 0.9526, 0.8048], ["Be", 0.6933, 0.5436, 0.5282], ["O", 0.0176, 0.3387, 0.7767], ["Be", 0.7843, 0.2055, 0.699], ["O", 0.3852, 0.0141, 0.7565], ["O", 0.9424, 0.2808, 0.5622], ["Be", 0.5092, 0.7043, 0.6814], ["O", 0.4324, 0.5567, 0.8255], ["O", 0.8273, 0.8973, 0.9627], ["Be", 0.0865, 0.977, 0.7063], ["Y", 0.0052, 0.9664, 0.9343], ["Y", 0.7742, 0.706, 0.6098], ["O", 0.7179, 0.4999, 0.8619], ["O", 0.1439, 0.977, 0.8899], ["O", 0.3709, 0.4181, 0.9728], ["Be", 0.2903, 0.3388, 0.7336], ["O", 0.9166, 0.9148, 0.8194], ["O", 0.9111, 0.3211, 0.8709], ["Y", 0.4164, 0.1431, 0.8173], ["Y", 0.4854, 0.0197, 0.9303], ["Be", 0.4227, 0.7388, 0.9157], ["Y", 0.5953, 0.3548, 0.7504], ["O", 0.1193, 0.5554, 0.7653], ["Be", 0.835, 0.8816, 0.7788], ["Y", 0.3137, 0.6007, 0.7711], ["O", 0.5232, 0.5586, 0.6684], ["O", 0.9427, 0.2603, 0.9519], ["O", 0.464, 0.7972, 0.6495], ["Y", 0.7146, 0.7998, 0.919], ["O", 0.5844, 0.1477, 0.76], ["O", 0.9994, 0.6822, 0.703], ["O", 0.3479, 0.2976, 0.4865], ["O", 0.7673, 0.9848, 0.7571], ["Y", 0.1837, 0.6524, 0.9025], ["O", 0.4312, 0.7009, 0.7267], ["O", 0.356, 0.9843, 0.8637], ["O", 0.1783, 0.3843, 0.7092], ["O", 0.5753, 0.1603, 0.4838], ["O", 0.198, 0.8927, 0.5887], ["Be", 0.8744, 0.8818, 0.532], ["Be", 0.2724, 0.099, 0.6637], ["Be", 0.8343, 0.4195, 0.682], ["O", 0.9167, 0.0836, 0.889], ["Be", 0.4616, 0.69, 0.8294], ["Be", 0.279, 0.0988, 0.7447], ["O", 0.3502, 0.994, 0.6449], ["O", 0.8093, 0.7599, 0.7592], ["O", 0.8154, 0.4569, 0.95], ["O", 0.8687, 0.3549, 0.6377], ["Be", 0.2664, 0.7982, 0.5567], ["O", 0.5391, 0.9846, 0.6971], ["Be", 0.9708, 0.3311, 0.6078], ["O", 0.117, 0.6353, 0.4844], ["O", 0.9858, 0.1276, 0.8069], ["O", 0.1089, 0.3622, 0.6154], ["Be", 0.8215, 0.3229, 0.9483]]}, "definitions": "The barrier for holes is the channel's valence edge less the insulator's, and that for electrons is the insulator's conduction edge less the channel's. By our own rule, the glass's valence edge passes over one filled level for every 20 anions, which in oxides usually puts it 0.2 to 0.7 eV under the highest, and with nitrogen can put it further. Its conduction edge passes over up to as many empty levels that are spread over fewer than ten atoms.", "run_times": ["r²SCAN and HSE06 on the channel's crystal in our DFT code (8 atoms): 46 s on 16 vCPUs (Intel Xeon).", "melt, quench and vibrations of the glass with PET-MAD, 6 runs (126 atoms): 1,318 to 4,659 s each on 4 vCPUs (AMD EPYC, Intel Xeon).", "r²SCAN relaxation of the glass in our DFT code, 6 runs (126 atoms): 101 to 212 s each on 16 vCPUs (AMD EPYC, Intel Xeon).", "levels of the glass in our DFT code, once with HSE06 and twice with dielectric-dependent PBE0, 6 runs (126 atoms): 163 to 293 s each on 16 vCPUs (AMD EPYC, Intel Xeon).", "melt and quench of the insulator on the channel with PET-MAD, 10 runs (268 atoms): 746 to 2,646 s each on 16 vCPUs (AMD EPYC, Intel Xeon).", "r²SCAN relaxation of the stack in our DFT code, 10 runs (268 atoms): 151 to 415 s each on 16 vCPUs (AMD EPYC, Intel Xeon)."]}